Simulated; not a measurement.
{"formula": "BAs", "space_group": "F-43m", "property": "the elastic constants, and the bulk, shear and Young's moduli", "method": {"name": "small strains, starting from the crystal as relaxed in optB86b-vdW", "program": "VASP 6.6.1", "run_in": "optB86b-vdW", "as_run": ["VASP strained the relaxed crystal, in optB86b-vdW."], "in_general": "The cell is strained slightly along each independent direction, its atoms are relaxed, and the elastic constants are read from the stresses, in the ground state's own method and magnetic order. The moduli are Hill's means for a dense polycrystal at 0 K. They say how a perfect crystal gives at first, and nothing of when it yields or breaks. Our DFT code, VASP or ABINIT gives the forces and stresses, and our own scripts fit the constants to them. Outside our DFT code they also relax the atoms, and they correct VASP's stress for its cutoff."}, "notes": ["VASP strained the relaxed crystal, in optB86b-vdW."], "structure": {"cell": {"a": 4.794}, "sites": [["B", "4a", 0, 0, 0], ["As", "4c", 0.25, 0.25, 0.25]], "relaxed_in": "optB86b-vdW", "starting_structure": "a measured one from the Crystallography Open Database"}, "values": {"bulk_modulus_in_GPa": 134, "shear_modulus_in_GPa": 126, "Young's_modulus_in_GPa": 288}, "notes_on_the_results": {"notes": ["Elastic constants in GPa (atoms relaxed under strains of about 1%): C₁₁ = 269, C₁₂ = 66.4, C₄₄ = 146.", "A polycrystal, by Hill's mean: bulk modulus 134 GPa, shear modulus 126 GPa, Young's modulus 288 GPa, Poisson's ratio 0.14."]}, "run_times": {"this_calculation": ["The learned potential PET-OMat, finite-difference Hessian to precondition DFT's relaxation, 2 runs (2 atoms): 9 to 10 s each on 4 vCPUs (AMD EPYC).", "VASP, optB86b-vdW relaxation in a fixed cell for the elastic constants, 2 runs (2 atoms, 9×9×9 k-mesh, 3 steps): 21 to 29 s each on 16 vCPUs.", "Together these used 15 vCPU-minutes."]}}